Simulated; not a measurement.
{"material": "amorphous Hf₇₉Zr₁₄Ta₇ oxide", "family": "amorphous high-κ oxides", "design": {"base": "Hf", "second": "Zr", "second_percent": 14, "third": "Ta", "third_percent": 7, "fourth": null, "fourth_percent": 0, "nitrogen": 0}, "nominal_atomic_percent": {"Hf": 26.03, "O": 67.05, "Ta": 2.31, "Zr": 4.61}, "method": "One cell of this glass, which learned potentials quenched from the melt and DFT then relaxed. One cell's values scatter about the glass's. Springs kept the hot anions from pairing. So fast a quench leaves more disorder than a real glass has, and the composition may really crystallise or unmix. VASP then calculated the cells in r²SCAN+rVV10 at one k-point, without spin. A cell counts as relaxed if no force is over 0.15 eV/Å. A learned potential proposes how the ions follow a strain or a field, and directions in which it slides are pinned. That can leave one cell's modulus a fifth too high. The moduli are Voigt's averages, an upper bound. Neighbours are counted within 1.32 times the cation's usual distance to its three nearest anions, and their means are over the cations. The mean bond length averages each kind of bond's median. The formation energy is from the elements' crystals and molecules, whose runs had their own cutoff and k-meshes, with no correction. The electrons' responses are plain r²SCAN's. The spectrum is of independent electrons on a finer mesh, with the empty bands raised by HSE06's shift. Tauc's line is fitted where α is 30,000 to 200,000 per cm, and no gap is given where it ends well below the cells' lowest transitions. The index is at 633 nm, from ε∞ in a finite field, with that spectrum's dispersion.", "check_against_measurements": {"summary": "Against measurements on dense films and bulk glasses of oxides and oxynitrides, this method's mean error, and its root-mean-square error in a change, were: density 1% low and 5% (45 cases); Young's modulus 18% low and 21% (29 cases); index 1% high and 3% (34 cases); dielectric constant κ 3% low and 37% (76 cases); Tauc gap 13% low and 23% (31 cases, and 1 with no value). Over amorphous materials of all sorts, they were 1% high and 2% for 50 bond lengths, and 1% high and 13% for 53 coordination numbers. No formation energy or thermal conductivity was compared.", "properties": {"density": {"bar": "met", "least_change_taken_as_resolved": "12%"}, "Young's modulus": {"bar": "missed, with an error in a change of 21% (23% among films), against a bar of 11% and 64% for predicting no change", "least_change_taken_as_resolved": "26%"}, "refractive index": {"bar": "missed, with an error in a change of 4.1% among films, against a bar of 3.5% and 19% for predicting no change", "least_change_taken_as_resolved": "7%"}, "dielectric constant κ": {"bar": "missed, with an error in a change of 37% (45% among films), against a bar of 15% and 90% for predicting no change", "least_change_taken_as_resolved": "57%"}, "Tauc gap": {"bar": "missed, with an error in a change of 23%, against a bar of 9% and 39% for predicting no change", "least_change_taken_as_resolved": "26%"}, "mean bond length": {"bar": "missed, with an error in a change of 2.7% among films, against a bar of 2% and 22% for predicting no change", "least_change_taken_as_resolved": "4%"}, "mean coordination number": {"bar": "missed, with an error in a change of 13% (15% among films), against a bar of 10% and 69% for predicting no change", "least_change_taken_as_resolved": "17%"}}}, "atoms_in_the_cell": {"Hf": 26, "O": 65, "Ta": 2, "Zr": 4}, "density_g_per_cm3": 9.279, "youngs_modulus_gpa": 144.685, "mean_coordination": 6.625, "mean_bond_length_angstrom": 2.111, "formation_energy_ev_per_atom": -3.673, "static_dielectric_constant": 21.811, "refractive_index": 2.156, "tauc_gap_ev": 5.117, "bulk_modulus_gpa": 160.951, "shear_modulus_gpa": 53.58, "electronic_dielectric_constant": 4.504, "hse06_gap_between_levels_at_gamma_ev": 4.444, "failures": [], "structure_from_the_learned_potential": {"cubic_cell_side_angstrom": 10.49, "positions_angstrom": {"Hf": [[3.032, 8.568, 4.167], [9.977, 4.588, 6.266], [8.984, 0.853, 1.22], [1.137, 9.873, 9.717], [4.459, 0.774, 2.72], [8.158, 2.8, 4.087], [6.941, 9.067, 2.932], [0.016, 2.67, 8.959], [9.938, 4.443, 1.353], [2.759, 3.196, 0.942], [3.071, 4.088, 7.616], [3.844, 9.143, 0.556], [7.101, 9.438, 9.947], [4.667, 1.409, 9.376], [7.009, 3.223, 7.62], [1.372, 5.699, 3.489], [10.216, 9.304, 4.226], [5.833, 5.767, 9.368], [4.233, 8.648, 7.605], [4.713, 5.836, 2.122], [7.875, 5.995, 3.626], [0.996, 2.257, 3.638], [7.74, 8.756, 6.296], [6.808, 3.034, 0.867], [0.799, 7.458, 6.98], [5.378, 6.271, 5.949]], "O": [[1.535, 8.906, 5.427], [8.127, 4.651, 5.183], [4.469, 8.017, 5.444], [4.816, 2.025, 0.957], [3.799, 2.652, 6.26], [1.112, 1.467, 7.867], [9.869, 8.673, 10.286], [1.663, 8.499, 0.708], [2.744, 7.384, 7.113], [5.545, 5.111, 4.194], [3.18, 5.093, 0.777], [4.33, 7.203, 0.616], [3.268, 2.852, 9.285], [0.556, 0.625, 4.773], [6.043, 3.198, 9.464], [9.705, 8.452, 5.985], [7.674, 5.197, 8.892], [8.181, 9.821, 4.516], [0.974, 6.244, 1.364], [7.419, 0.962, 10.253], [6.295, 7.149, 2.723], [0.898, 3.735, 10.402], [3.339, 0.217, 4.859], [9.793, 2.263, 2.542], [8.004, 9.51, 1.299], [3.646, 0.156, 7.426], [8.173, 8.77, 8.3], [5.67, 7.222, 7.771], [2.553, 1.703, 2.441], [0.934, 9.407, 7.815], [8.799, 3.124, 0.225], [10.263, 9.938, 2.212], [3.221, 6.629, 3.382], [9.059, 3.225, 7.673], [0.942, 7.862, 3.289], [10.392, 0.96, 10.187], [5.043, 2.199, 4.097], [5.665, 10.211, 4.001], [6.028, 9.714, 6.663], [5.814, 1.576, 7.734], [3.91, 3.967, 2.663], [1.077, 4.105, 7.588], [5.736, 4.674, 7.244], [0.78, 5.975, 5.435], [5.964, 4.93, 0.808], [2.088, 3.764, 4.535], [6.933, 7.388, 10.083], [3.271, 9.579, 2.482], [9.44, 6.256, 7.283], [10.001, 2.993, 4.961], [7.756, 4.199, 2.527], [0.658, 6.778, 8.996], [3.634, 5.19, 5.916], [5.19, 9.765, 9.403], [7.163, 7.144, 5.278], [2.889, 0.385, 10.292], [7.361, 1.658, 2.402], [7.073, 2.199, 5.688], [1.223, 3.937, 2.307], [8.868, 7.794, 3.039], [5.547, 9.855, 1.469], [3.713, 5.536, 8.847], [3.03, 8.438, 9.272], [9.835, 5.405, 3.226], [9.18, 6.279, 0.688]], "Ta": [[4.039, 3.781, 4.575], [10.296, 7.874, 1.505]], "Zr": [[2.341, 6.588, 10.12], [8.861, 6.851, 9.176], [5.181, 0.89, 5.846], [1.83, 0.271, 6.452]]}}, "structure_relaxed_by_dft": {"cubic_cell_side_angstrom": 10.467, "positions_angstrom": {"Hf": [[3.036, 8.561, 4.173], [9.95, 4.57, 6.258], [8.986, 0.848, 1.201], [1.142, 9.813, 9.705], [4.465, 0.776, 2.704], [8.137, 2.787, 4.071], [6.931, 9.044, 2.929], [0.016, 2.671, 8.941], [9.923, 4.419, 1.36], [2.76, 3.181, 0.941], [3.07, 4.079, 7.589], [3.83, 9.112, 0.557], [7.073, 9.42, 9.943], [4.65, 1.396, 9.354], [6.985, 3.231, 7.62], [1.383, 5.678, 3.492], [10.194, 9.283, 4.215], [5.791, 5.759, 9.371], [4.232, 8.642, 7.597], [4.699, 5.827, 2.109], [7.853, 5.976, 3.61], [0.992, 2.245, 3.623], [7.724, 8.735, 6.284], [6.802, 3.025, 0.859], [0.793, 7.44, 6.958], [5.367, 6.251, 5.944]], "O": [[1.526, 8.879, 5.413], [8.105, 4.647, 5.169], [4.452, 7.996, 5.46], [4.81, 2.025, 0.96], [3.809, 2.645, 6.249], [1.105, 1.519, 7.791], [9.849, 8.668, 10.275], [1.669, 8.452, 0.731], [2.735, 7.365, 7.121], [5.544, 5.099, 4.176], [3.182, 5.073, 0.761], [4.34, 7.167, 0.562], [3.254, 2.843, 9.257], [0.552, 0.626, 4.765], [6.009, 3.206, 9.448], [9.683, 8.441, 5.977], [7.631, 5.185, 8.857], [8.166, 9.809, 4.506], [0.972, 6.204, 1.35], [7.397, 0.965, 10.22], [6.277, 7.13, 2.701], [0.904, 3.725, 10.391], [3.339, 0.207, 4.849], [9.781, 2.284, 2.501], [8.005, 9.486, 1.3], [3.639, 0.166, 7.421], [8.149, 8.746, 8.291], [5.657, 7.203, 7.76], [2.559, 1.687, 2.442], [0.919, 9.402, 7.796], [8.784, 3.118, 0.194], [10.254, 9.935, 2.211], [3.217, 6.631, 3.362], [9.037, 3.213, 7.649], [0.93, 7.831, 3.277], [10.389, 0.955, 10.145], [5.048, 2.194, 4.073], [5.648, 10.175, 3.991], [6.011, 9.688, 6.654], [5.812, 1.567, 7.73], [3.888, 3.964, 2.654], [1.07, 4.136, 7.596], [5.681, 4.653, 7.23], [0.785, 5.953, 5.428], [5.957, 4.914, 0.822], [2.082, 3.732, 4.546], [6.914, 7.373, 10.077], [3.295, 9.542, 2.477], [9.402, 6.24, 7.263], [9.974, 2.996, 4.928], [7.746, 4.182, 2.515], [0.631, 6.781, 8.981], [3.615, 5.189, 5.884], [5.164, 9.732, 9.379], [7.141, 7.139, 5.248], [2.882, 0.384, 10.291], [7.354, 1.641, 2.392], [7.058, 2.208, 5.684], [1.237, 3.923, 2.313], [8.843, 7.785, 3.04], [5.56, 9.822, 1.442], [3.702, 5.523, 8.818], [2.983, 8.443, 9.254], [9.822, 5.404, 3.213], [9.15, 6.268, 0.702]], "Ta": [[4.034, 3.769, 4.561], [10.264, 7.834, 1.507]], "Zr": [[2.319, 6.561, 10.09], [8.821, 6.841, 9.153], [5.186, 0.902, 5.839], [1.822, 0.277, 6.44]]}}, "run_times": ["melt and quench on the learned potential PET-MAD-S 1.6 (with VASP's single points, to correct its pressure), 6 runs (97 to 101 atoms): 7,517 to 10,479 s each on 4 vCPUs (AMD EPYC).", "r²SCAN+rVV10 relaxation in VASP, 6 runs (97 to 101 atoms): 245 to 722 s each on 16 vCPUs (AMD EPYC, Intel Xeon).", "r²SCAN response to a field in VASP, 4 runs (97 to 100 atoms): 1,256 to 1,735 s each on 16 vCPUs (AMD EPYC, Intel Xeon).", "r²SCAN+rVV10 force constants in VASP, 4 runs (97 to 100 atoms): 619 to 984 s each on 16 vCPUs (AMD EPYC, Intel Xeon).", "r²SCAN+rVV10 elastic constants in VASP, 6 runs (97 to 101 atoms): 954 to 3,969 s each on 16 vCPUs (AMD EPYC).", "HSE06 levels in VASP, 4 runs (97 to 100 atoms): 184 to 336 s each on 16 vCPUs (AMD EPYC, Intel Xeon).", "r²SCAN optical spectrum in VASP, 4 runs (97 to 100 atoms): 634 to 1,009 s each on 16 vCPUs (AMD EPYC, Intel Xeon)."]}